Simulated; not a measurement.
{"formula": "C3H12NNaO8P2", "space_group": "P-1", "property": "point defect", "of": {"defect": "C vacancy", "site": ["C", "2i", 0.1155, 0.0143, 0.8091]}, "method": {"name": "r²SCAN+rVV10 supercell at one k-point, searched from several starting structures in PBEsol, corrected for its size, and set against HSE06's band edges", "program": "VASP 6.6.1, with our DFT code for the band edges and the permittivity, and pydefect 0.10.1 for the correction"}, "notes": ["Charges from +2 to −4 were calculated, in a supercell of 108 atoms whose images lie 9.7 Å apart. There, at one mean-value k-point, away from Γ, VASP relaxed 25 defect structures with PBEsol, and then, with r²SCAN+rVV10, the best at each charge that the defect held. A relaxation stops, often at its first step in the second functional, once it is predicted to gain under 4 meV more in the first or 8 meV in the second, and that gain is counted. One that runs out of steps may have up to 50 meV left. The size correction (after Kumagai and Oba) uses a static permittivity of 4.3 to 5.6 by axis. Of two sites it is on the one that is lowest at a charge of 0, by 0.57 eV in PBEsol. Its other charges were started only there, and on another site its levels may differ.", "Only the nearest neighbours are listed, so longer bonds may be left out.", "The remaining notes are on the crystal's structure and ground state.", "The gap in r²SCAN+rVV10 is typically 20 to 30% too narrow, by our tests."], "caution": "Some of these results are doubtful; see the notes after them.", "values": {"stable_charges": null, "transition_levels": null, "formation_energy_with_fermi_level_at_valence_band_top_eV": null, "formation_energy_with_fermi_level_in_mid_gap_eV": null}, "structure": {"cell": {"a": 5.827, "b": 9.062, "c": 9.229, "alpha": 85.86, "beta": 77.03, "gamma": 87.71}, "sites": [["Na", "2i", 0.2012, 0.3996, 0.3808], ["C", "2i", 0.1155, 0.0143, 0.8091], ["C", "2i", 0.1696, 0.9446, 0.6597], ["C", "2i", 0.3363, 0.8088, 0.6459], ["P", "2i", 0.2363, 0.6614, 0.7929], ["P", "2i", 0.3518, 0.744, 0.457], ["O", "2i", 0.0177, 0.3701, 0.1955], ["O", "2i", 0.1587, 0.6387, 0.4594], ["O", "2i", 0.261, 0.7279, 0.942], ["O", "2i", 0.3567, 0.8772, 0.3472], ["O", "2i", 0.3603, 0.2997, 0.9727], ["O", "2i", 0.3962, 0.3389, 0.5783], ["O", "2i", 0.4133, 0.5331, 0.7595], ["O", "2i", 0.4305, 0.1597, 0.3411], ["N", "2i", 0.0133, 0.1656, 0.7876], ["H", "2i", -0.0154, 0.9519, 0.8908], ["H", "2i", 0.0045, 0.9144, 0.6333], ["H", "2i", 0.0432, 0.785, 0.113], ["H", "2i", 0.1352, 0.2316, 0.7167], ["H", "2i", 0.1321, 0.8414, 0.2604], ["H", "2i", 0.2483, 0.0284, 0.5735], ["H", "2i", 0.2291, 0.3285, 0.0559], ["H", "2i", 0.2725, 0.0255, 0.8525], ["H", "2i", 0.3809, 0.3856, 0.9002], ["H", "2i", 0.4251, 0.7161, 0.9705], ["H", "2i", 0.3958, 0.4235, 0.6462], ["H", "2i", 0.4124, 0.0509, 0.3424]], "relaxed_in": "r²SCAN+rVV10", "starting_structure": "a measured one from the Crystallography Open Database"}, "ground_state": {"method": "r²SCAN+rVV10", "program": "our DFT code", "energy_above_hull_meV_per_atom": 109, "magnetic_order": "none"}, "notes_on_the_results": {"notes": ["The band edges are HSE06's, by our DFT code, 6.7 eV apart. Aligned by the mean electrostatic potential, HSE06's valence-band top lies 0.72 eV below r²SCAN+rVV10's, and its conduction-band bottom 0.44 eV above r²SCAN+rVV10's, whose gap is 5.52 eV with the supercell's settings. Unless it is said below, a deep level stays put while those edges move, so its depth changes by that edge's shift.", "The defect's levels aren't settled, since at a charge of +2, +1 and −2 a run didn't finish or didn't settle, and at a charge of −4 the whole cell rearranged.", "The study goes on without counting those runs of the defect, so none of the numbers below is settled. That leaves no calculated state at a charge of +2 and +1, though one there may be stable. It may lie far lower, so any formation energy below may be far too high, and any charge beyond those that were calculated is a guess. As the Fermi level rises through the gap, the defect's charge goes from 0 to −2, then −3, then −4. (0/−2) lies 5.30 eV above the valence-band top and 1.38 eV below the conduction-band bottom. It takes more than one electron at once (negative U), and there the charge −1 lies 1.68 eV higher. (−2/−3) lies 6.00 eV above the valence-band top and 0.67 eV below the conduction-band bottom. (−3/−4) lies 6.37 eV above the valence-band top and 0.30 eV below the conduction-band bottom.", "At a charge of 0, one H atom nearby moves 1.6 Å, and then has 1 N at 1.02 Å, while 2 other H atoms move 0.9 to 1.1 Å, and 4 atoms have between them formed 1 H–N bond of 1.02 Å and 1 C–H bond of 1.10 Å. At a charge of −2, one H atom nearby moves 2.8 Å, into the empty site, and then has 1 H at 0.75 Å, while one other H atom moves 2.1 Å away from the site. At a charge of −3, with one unpaired electron and 67% of the atoms' spin on one C, one H atom nearby moves 2.7 Å, into the empty site, and then has 1 H at 0.75 Å, while 2 other H atoms move 1.5 to 2.0 Å. At a charge of −4, one H atom nearby moves 2.3 Å, and then has 1 H at 0.75 Å, while 3 other H atoms move 1.2 to 1.8 Å, and 4 atoms have between them formed 1 H–H bond of 0.75 Å and 1 H–P bond of 1.43 Å.", "Formation energy, not settled: −0.31 eV with the Fermi level in mid-gap (−0.31 eV at the valence-band top and −4.04 eV at the conduction-band bottom), with a chemical potential, counted from the element at 0 K, of 0.00 eV for C, in equilibrium with elemental C and solid CH₄ from the Materials Project. By these energies the crystal can't form from H₂, N₂ and O₂ at 1000 K and 1 bar (−0.71 eV for H, −1.03 eV for N and −1.10 eV for O), so, of the growths that its competing phases allow, the one that needs the least of those gases is taken, whether or not it is the best. Where the energy is below zero, the defect would form until it had moved the Fermi level. These energies put the crystal 109 meV per atom above its competing phases of other formulas, so it is taken as level with them, which narrows the chemical potentials' range or fixes them.", "At a charge of −3 the defect can capture a hole from the valence-band top, which frees 6.00 eV. Its luminescence isn't settled, since its levels aren't, so these numbers are only for information. The atoms then move, by 3.4 amu^½ Å in mass-weighted distance, and give 1.05 eV to phonons, so the emission peaks at 4.96 eV. By the forces that set off that motion, the phonons' mean energy is 111 meV, and so the Huang–Rhys factor is 9.4. That makes the band 0.80 eV wide at half its height in the cold, and 0.82 eV at 300 K. The two states' parabolas cross 5.9 eV up, which is the classical barrier to capture without light. Any error in HSE06's gap passes into these energies.", "At a charge of +2, +1, −2 and −4 at least one starting structure didn't settle, or rearranged the whole cell, and is left out. It didn't settle on every site, so a lower one may have been missed."], "on_the_method": {"known_error": "This sort of defect wasn't checked systematically, but donors' levels deeper than 0.1 eV were 0.4 eV from measured ones on average, and anion vacancies' 0.6 eV; formation energies were 0.5 eV off for Schottky and Frenkel pairs, nearly all in halides, and a like calculation of neutral oxygen vacancies was 0.8 eV off."}}, "run_times": {"this_property": ["Our DFT code, r²SCAN single point, 2 runs (54 atoms): 8 s (24 k-points) and 18 s (84 k-points) on 16 vCPUs (AMD EPYC).", "Our DFT code, r²SCAN single point with band energies, 2 runs (54 atoms, 24 k-points): 17 s (bands at 29 k-points) and 20 s (bands at 85 k-points) on 16 vCPUs (AMD EPYC).", "Our DFT code, HSE06 single point (54 atoms, 12 k-points): 1.9 min on 16 vCPUs (AMD EPYC).", "Our DFT code, r²SCAN single point with band energies (54 atoms, 40 k-points, bands at 4 k-points): 12 s on 16 vCPUs (AMD EPYC).", "Our DFT code, r²SCAN DFPT Γ-point phonons, permittivity and Born charges with their ground state (54 atoms, 24 k-points, further k-points of its own for the field's response): 2.5 min on 16 vCPUs (AMD EPYC).", "pydefect, finite-size charge corrections, 35 runs: 2 to 6 s each on 4 vCPUs, summing to 93 s.", "Its runs, timed or not, include those on the perfect crystal, and any on an element, but not those behind its hull of competing phases."]}}